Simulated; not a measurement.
{"formula": "Ni2VS3", "space_group": "P2_1/m", "property": "Bader charges", "method": {"name": "r²SCAN+rVV10, with Bader's analysis of the density", "program": "our DFT code", "known_error": "In our tests on over 100 crystals, our DFT code's and VASP's mean charges of an element differed by 0.01 e in the median, and by about 0.3 e at most, in perchlorates, where our DFT code's match a calculation with all the electrons."}, "notes": ["Sites are numbered by element in the order of the structure's list, and are given only where an element's atoms differ by 0.05 e or more.", "A Bader charge is not an oxidation state: in a salt it's usually smaller, and in an alloy it also counts how the atoms share the space.", "Our own script averages the atoms' charges, and gives any maximum of the density on a bond between two like atoms of a non-metal or metalloid to those atoms.", "Electrons between the atoms, as in an electride, count as an atom's unless the density has a maximum there.", "The remaining notes are on the crystal's structure and ground state.", "Without a U, r²SCAN+rVV10 can turn an insulating sulfide or selenide with moments into a metal, as r²SCAN did GaV₄S₈ in our tests, though most such metals had no gap in HSE06 either."], "caution": "The crystal's structure or ground state is in some doubt; see the notes after the results.", "structure": {"cell": {"a": 6.41, "b": 3.385, "c": 9.054, "beta": 100.91}, "sites": [["Ni", "2e", 0.0749, 0.25, 0.423], ["Ni", "2e", 0.6008, 0.25, 0.0854], ["V", "2e", 0.2206, 0.25, 0.7086], ["S", "2e", 0.5583, 0.25, 0.8308], ["S", "2e", 0.7273, 0.25, 0.4823], ["S", "2e", 0.949, 0.25, 0.1761]], "relaxed_in": "r²SCAN+rVV10", "starting_structure": "a calculated one from the Alexandria database"}, "values": {"mean_charges_e": {"Ni": 0.36, "V": 1.44, "S": -0.72}, "charges_of_unlike_sites_e": {"Ni1": 0.31, "Ni2": 0.4, "S1": -0.63, "S2": -0.75, "S3": -0.77}, "mean_basin_volumes_Å3": {"Ni": 11.0, "V": 9.0, "S": 21.8}}, "ground_state": {"method": "r²SCAN+rVV10", "program": "our DFT code", "energy_above_hull_meV_per_atom": 113, "magnetic_order": "ferrimagnetic", "kind_of_order_is_decided_in_this_method": false}, "notes_on_the_results": {"notes": ["The remaining notes are on the crystal's structure and ground state.", "DFT often gives a metal weak moments that the real one lacks, so this one's may not be real."]}, "run_times": {"this_property": ["Our DFT code, r²SCAN+rVV10 single point with Bader charges (12 atoms, 480 k-points, spin-polarised): 70 s on 16 vCPUs (AMD EPYC)."]}}